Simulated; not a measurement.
{"property": "binding energies and charge levels of a defect pair", "host": "zinc-blende GaAs", "formula": "GaAs", "space_group": "F-43m", "defect": "C on a site of As next to an interstitial H", "symbol": "C_As–H_i", "method": "The defects' values and the gaps are calculated by DFT, and not measured. The main ones are the hybrid HSE06's, with r²SCAN's beside them where those were obtained. The program is the DFT code, a plane-wave PAW code, at 420 eV, with one mean-value k-point in each supercell. In every functional the cell is held at r²SCAN's lattice, and the host's sites and the distances between them are r²SCAN's. At each charge r²SCAN relaxed many starts in the small cell (sites, bonds made or broken, spins and random moves), and the best of those in the main cell. HSE06 then relaxed the best few at the charges that might be stable, with further starts where a carrier might settle on one atom. In the main cell the lowest states' energies add r²SCAN's change from that k-point to a 2×2×2 mesh. Charged cells have Kumagai and Oba's correction (Phys. Rev. B 89, 195205), by our own code, with the static permittivity. Band edges are the perfect crystal's in the same functional, a hybrid's from a coarse mesh plus r²SCAN's change to a fine one, and they aren't shifted to the measured gap. As a check of the size, r²SCAN's lowest structures were relaxed again in the large cell. There is no spin–orbit coupling, dispersion term or vibrational energy. Each run's spin is collinear and fixed. Open shells with no net spin were tried only on dangling bonds in a covalent crystal, or where some moments had turned over by themselves. Holes on separate anions were mostly tried only with parallel spins, so their net spin is undecided.", "known_error": "Against 60 measured levels of pairs, most of them in Si and none a deep one in an oxide, this method's HSE06 missed by 0.09 eV on average and by at most 0.42, so close levels or spins may be in the wrong order, and 14 of the 60 came out metastable or at or beyond a band's edge. Against 18 measured binding energies HSE06 missed by 0.21 eV on average and by at most 0.74, nearly always binding too strongly. Other functionals' values weren't checked against measurements. Levels in wide-gap oxides and nitrides are probably less sure, since they move with the share of exact exchange. The large cell moved about 95% of r²SCAN's levels and bindings by 0.09 eV or less, though it tends to move a layered host's further. Searching 61 defects again, with three times the random moves, found a lower state in HSE06 for 5 of them, by 0.2 to 0.5 eV, and at 7 of 183 stable charges.", "definitions": "The two parts are nearest neighbours of their kinds of site, and an interstitial lies beside its partner or on an atom beside it. A binding energy is the separate parts' energy less the pair's, so it's positive where they attract. At a fixed charge the parts share it in the cheapest way that their counted states allow, which may leave a hole (h⁺) or an electron (e⁻) to the crystal. At a given Fermi level each has its own stable charge, and electrons come and go at that level. A neutral defect is the lowest of its neutral state and its charged ones with their carriers given to the crystal, at the band's edge or self-trapped. Each charge has the lowest sites, shape and spin that were found for it, so a level may join states on unlike sites. Levels are thermodynamic. Stable charges, structures and unlabelled values are HSE06's. A level at or just beyond an edge is of a localised state, and may lie inside the real gap, above all where HSE06's is too narrow. Another functional's values are for the same charges, from its own valence band, and may lie outside its own gap. They're left out where no such state was obtained in it, or its lowest isn't counted. A state isn't counted if a carrier has over 30% of its weight spread on the far half of the atoms, so shallow, hydrogen-like levels are missing, and such a donor or acceptor shows as charged across the gap. Nor is one in which the host breaks down at an extreme charge, by joining its anions with more holes than the parts bring or by further atoms leaving their sites, though most that have a milder charge's shape do count, as do most pairs with v_O at +2. Such states weren't searched in full. A state's energy is its cell's less the perfect cell's, with its electrons exchanged at the valence band's top and no reservoir for its atoms. Its nearest atoms are in Å from its middle. An atom's moment is the spin in its share of the cell, which can be a neighbour's dangling bond's. A small v is a vacancy.", "notes_with_values_in_HSE06_unless_they_name_another_method": [], "band_gap_eV": {"HSE06": 1.35, "r2SCAN": 0.96}, "binding_energies": {"at_fixed_charge": [{"reaction": "C_As(-1) + H_i(+1) → C_As–H_i(0)", "binding_eV": {"HSE06": 1.42, "r2SCAN": 1.37, "r2SCAN_in_the_large_cell": 1.35}}], "by_fermi_level_in_HSE06": [{"fermi_level": "the valence band's top", "reaction": "C_As(-1) + H_i(+1) → C_As–H_i(0)", "binding_eV": {"HSE06": 1.42}}, {"fermi_level": "mid-gap", "reaction": "C_As(-1) + H_i(+1) → C_As–H_i(0)", "binding_eV": {"HSE06": 1.42}}, {"fermi_level": "the conduction band's bottom", "reaction": "C_As(-1) + H_i(-1) → C_As–H_i(0) + 2 e⁻", "binding_eV": {"HSE06": 0.54}}], "between_neutral_defects_in_HSE06": {"binding_eV": {"HSE06": 2.77}, "with_their_carriers_in_the_crystal": ["C_As(-1)", "H_i(+1)"]}}, "stable_charges_in_HSE06": [0], "charge_transition_levels": [], "parts_alone": {"C_As": {"stable_charges_in_HSE06": [-1], "charge_transition_levels": []}, "H_i": {"stable_charges_in_HSE06": [1, -1], "charge_transition_levels": [{"transition": "(+1/-1)", "above_valence_band_eV": {"HSE06": 0.91, "r2SCAN": 0.7, "r2SCAN_in_the_large_cell": 0.7}, "below_conduction_band_in_HSE06_eV": 0.44}], "levels_of_metastable_charges_between": [{"transition": "(0/-1)", "above_valence_band_eV": {"HSE06": 0.43, "r2SCAN": 0.3, "r2SCAN_in_the_large_cell": 0.31}, "below_conduction_band_in_HSE06_eV": 0.92}]}}, "states": [{"method": "HSE06, with r²SCAN's change to the finer mesh in its energy", "charge": 0, "stable_for_fermi_levels_eV": [0.0, 1.35], "net_spin_μB": 0, "structure": "One C lies 0.32 Å from a 4-fold site of As, with 1 H at 1.11 Å and 3 Ga at 2.02 to 2.03 Å. One H lies between the sites, with 1 C at 1.11 Å and 4 Ga at 2.20 to 2.54 Å. Those two atoms are 1.11 Å apart.", "energy_eV": {"HSE06": 4592.889}, "of_which_Kumagai_Oba_correction_eV": 0, "nearest_atoms": ["C 0.32 0.32 0.32", "H -0.32 -0.32 -0.32", "Ga 1.41 1.41 -0.99", "Ga -0.99 1.41 1.41", "Ga 1.41 -0.99 1.41", "Ga -1.59 -1.58 -1.59"]}, {"method": "HSE06, with r²SCAN's change to the finer mesh in its energy", "charge": -1, "stable_for_fermi_levels_eV": null, "net_spin_μB": 1, "structure": "One C lies 0.47 Å from a 4-fold site of As, with 1 H at 1.11 Å and 3 Ga at 2.00 to 2.01 Å. One H lies between the sites, with 1 C at 1.11 Å and 1 Ga at 2.05 Å. Those two atoms are 1.11 Å apart. Its largest moments, in μB, are 0.30 on Ga and 0.15 on H.", "energy_eV": {"HSE06": 4594.57}, "of_which_Kumagai_Oba_correction_eV": 0.122}, {"method": "HSE06, with r²SCAN's change to the finer mesh in its energy", "charge": -2, "stable_for_fermi_levels_eV": null, "net_spin_μB": 0, "structure": "One Ga lies between the sites, with 1 C at 1.97 Å, 1 Ga at 2.53 Å, 1 H at 2.56 Å and 2 As at 2.59 Å. One C lies 0.96 Å from a 4-fold site of As, with 1 H at 1.09 Å and 3 Ga at 1.97 to 1.99 Å. One H lies between the sites, with 1 C at 1.09 Å, 3 Ga at 2.40 to 2.56 Å and 3 As at 2.49 to 2.74 Å. A 4-fold site of Ga is empty, 1.22 Å from the Ga, 2.44 Å from the C and 2.50 Å from the H.", "energy_eV": {"HSE06": 4596.17}, "of_which_Kumagai_Oba_correction_eV": 0.424}], "search": {"charges_tried": [-2, -1, 0, 1, 2], "r2SCAN_relaxations_in_the_small_cell": 306, "r2SCAN_relaxations_in_the_main_cell": 23, "HSE06_relaxations": 10}, "host_crystal": {"lattice": "relaxed in r²SCAN", "primitive_cell_Å": ["2.8335 -2.8335 0.0000", "-2.8335 0.0000 -2.8333", "2.8335 2.8335 0.0000"], "atoms_Å": ["Ga 0.0000 0.0000 0.0000", "As 1.4167 -1.4167 -1.4167"], "static_permittivity_in_r2SCAN_xx_yy_zz": [13.6, 13.6, 13.6], "supercells": {"small": {"atoms": 64, "nearest_image_Å": 11.3}, "main": {"atoms": 216, "nearest_image_Å": 17.0, "matrix": [[3, 6, 3], [3, 0, 3], [3, 0, -3]], "k_point": [0.23, -0.23, -0.25]}, "large": {"atoms": 440, "nearest_image_Å": 23.7}}}, "run_times": ["search of many r²SCAN relaxations, four at a time, in the small cell, 9 runs (64 to 65 atoms): 1,407 to 2,625 s each on 16 vCPUs (AMD EPYC).", "r²SCAN relaxation, in the main cell: 72 s on 32 vCPUs (AMD EPYC).", "r²SCAN relaxation, in the main cell, 23 runs: 7 to 18 s each on one H100.", "HSE06 band edges, in the primitive cell (2 atoms): 15 s on 32 vCPUs (AMD EPYC).", "r²SCAN band edges, in the primitive cell, 2 runs (2 atoms): 6 to 25 s each on 32 vCPUs (AMD EPYC).", "HSE06 relaxation, in the main cell, 11 runs: 16 to 64 s each on one H100.", "r²SCAN single point, in the main cell on 2×2×2 k-points: 273 s on 32 vCPUs (AMD EPYC).", "r²SCAN single point, in the main cell on 2×2×2 k-points, 15 runs: 11 to 20 s each on one H100.", "r²SCAN single point, in the main cell, 7 runs: 5 to 9 s each on one H100.", "r²SCAN relaxation, in the large cell, 2 runs: 14 to 17 s each on one H100."]}